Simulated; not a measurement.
{"formula": "In7AlP8", "space_group": "F-43m", "property": "point defect", "of": {"defect": "Sn on In's site", "site": ["In", "4a", 0, 0, 0]}, "method": {"name": "r²SCAN+rVV10 supercell at one k-point, searched from several starting structures in PBEsol, corrected for its size, and set against HSE06's band edges", "program": "VASP 6.6.1, with our DFT code for the band edges and the permittivity, and pydefect 0.10.1 for the correction", "known_error": "Twenty donors' levels were 0.15 eV from measured ones on average, but the seven deeper than 0.1 eV were 0.4 off and the worst 1.4; formation energies were 0.5 eV off for Schottky and Frenkel pairs, nearly all in halides, and a like calculation of neutral oxygen vacancies was 0.8 eV off."}, "notes": ["A DX centre isn't ruled out, since the search has missed that deep state of charge −1 in other such donors. Only the nearest neighbours are listed, so longer bonds may be left out.", "The remaining notes are on the crystal's structure and ground state.", "The gap in r²SCAN+rVV10 is typically 20 to 30% too narrow, by our tests."], "caution": "Some of these results are doubtful; see the notes after them.", "structure": {"cell": {"a": 11.663}, "sites": [["In", "4a", 0, 0, 0], ["In", "24g", 0.0006, 0.25, 0.25], ["Al", "4b", 0.5, 0.5, 0.5], ["P", "16e", 0.3806, 0.3806, 0.3806], ["P", "16e", 0.875, 0.875, 0.875]], "relaxed_in": "r²SCAN+rVV10", "starting_structure": "an ordered model of a disordered alloy, made by putting other elements into a structure from the Materials Project or the Crystallography Open Database and relaxing it with the learned potential PET-OMat"}, "values": {"host_band_gap_eV": 1.7, "stable_charges": [1, 0], "transition_levels": [{"charges": "+1/0", "above_valence_band_eV": 1.69, "below_conduction_band_eV": 0.01, "kind": "shallow donor"}], "formation_energy_with_fermi_level_at_valence_band_top_eV": {"+1": -0.9, "0": 0.78, "-1": 3.03}, "formation_energy_with_fermi_level_in_mid_gap_eV": -0.06, "growth_for_these_energies": {"favours_the_defect": "most", "chemical_potentials_from_elements_at_0_K_eV": {"Sn": 0.0, "In": -0.58}, "in_equilibrium_with": ["the phases into which the crystal would decompose, in its place", "solid InAlP₂ from Alexandria", "solid SnP from our own calculations"]}}, "ground_state": {"method": "r²SCAN+rVV10", "program": "our DFT code", "energy_above_hull_meV_per_atom": 9, "magnetic_order": "none"}, "notes_on_the_results": {"notes": ["Charges from +1 to −1 were calculated, in a supercell of 64 atoms whose images lie 11.7 Å apart. There, at one mean-value k-point, away from Γ, VASP relaxed ten defect structures with PBEsol, and then, with r²SCAN+rVV10, the best at each charge that the defect held. A relaxation stops, often at its first step in the second functional, once it is predicted to gain under 4 meV more in the first or 8 meV in the second, and that gain is counted. One that runs out of steps may have up to 50 meV left. The size correction (after Kumagai and Oba) uses a static permittivity of 12.0. Of two sites it is on the one that is lowest at a charge of +1, by 0.10 eV in PBEsol. Its other charges were started only there, and on another site its levels may differ.", "Aligned by the mean electrostatic potential, HSE06's valence-band top lies 0.24 eV below r²SCAN+rVV10's, and its conduction-band bottom 0.11 eV above r²SCAN+rVV10's, whose gap is 1.35 eV with the supercell's settings. Unless it is said below, a deep level stays put while those edges move, so its depth changes by that edge's shift.", "The level (+1/0) is shallow: no deeper state of its electron was found by a search that began in PBEsol, and a hydrogen-like model with a calculated band mass of 0.12 free-electron masses binds it by roughly 0.012 eV. No negative state was found to be stable in the gap (though the crossing (+1/−1) lies only 0.27 eV inside the conduction band).", "At a charge of +1, it has 4 P at 2.51 Å, where In had 4 P at 2.52 Å.", "At a charge of −1 it or the atoms near it can rearrange, but the best such structure that was found misses being stable by 0.56 eV where it comes nearest: it has 4 P at 2.60 to 2.86 Å, where In had 4 P at 2.52 Å, and lies 0.8 Å off the site.", "These energies put the crystal 9 meV per atom above its competing phases of other formulas, which is within the functional's error, so it is taken as level with them, which narrows the chemical potentials' range or fixes them.", "With the Fermi level less than 0.90 eV above the valence-band top its energy is below zero, so it would form until it had pushed the Fermi level back."]}, "run_times": {"this_property": ["Our DFT code, r²SCAN single point, 2 runs (16 atoms): 6 s (3×3×3 k-mesh) and 10 s (5×5×5 k-mesh) on 4 vCPUs (AMD EPYC).", "Our DFT code, r²SCAN single point with band energies, 3 runs (16 atoms): from 11 s (3×3×3 k-mesh, bands at 2 k-points) to 17 s (4×4×4 k-mesh, bands at 4 k-points) on 4 vCPUs (AMD EPYC), summing to 42 s.", "Our DFT code, HSE06 single point (16 atoms, 4×4×4 k-mesh): 47 s on 16 vCPUs (AMD EPYC).", "Our DFT code, r²SCAN DFPT Γ-point phonons, permittivity and Born charges with their ground state (16 atoms, 4×4×4 k-mesh, 4×4×4 k-mesh for the density and further k-points of its own for the field's response): 74 s on 16 vCPUs (AMD EPYC).", "pydefect, finite-size charge corrections, 9 runs: 2 to 3 s each on 4 vCPUs, summing to 21 s.", "Its runs, timed or not, include those on the perfect crystal, and any on an element, but not those behind its hull of competing phases."]}}